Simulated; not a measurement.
{"property": "migration barrier, by several methods", "host": "ZnTe", "host_structure": "zinc-blende", "defect": "interstitial O", "charge": -2, "unpaired_electrons": 0, "definition": "The highest point of the lowest path that was found on which the guest can travel without end in at least one direction, counted from the defect's lowest form (a form is a relaxed local minimum), at a fixed charge and spin. As for diffusion in equilibrium, the path needn't pass through that form, though a guest that starts there has to get out of it first. The guest may take a host atom's site while that atom stays beside it (within 3.3 Å for the lowest form, unless the path has a lower one, and about 4.7 Å on the way, or 0.3 Å more in the larger cell). It leaves out the energy to form the defect, and any trapping at others. That path is r²SCAN's, for travel in all three dimensions. A rough first look in r²SCAN tried the charges +2, 0 and −2, and set aside +2, for which it had no lowest form that held its carriers. This one was taken as the lowest of the rest over part of the gap. It needn't be the stable one at a given Fermi level.", "in_every_method": "The structures are r²SCAN's, in fixed supercells on the host's r²SCAN lattice, and the other methods' values are at those. A method shares the doubts of those that it builds on. There is no zero-point, thermal or spin–orbit term, and the two functionals have no added dispersion term. The values are for supercells with no spin polarisation, and a state with opposite moments on two parts of the defect can be lower. A charged cell has a uniform background, and no correction, which would nearly cancel in a barrier.", "check_against_measurements": "Only the two functionals were set against measurements of anything like this defect. The search can miss a lower form or path, which no later method would mend, and a measured barrier can include trapping or be along a harder direction.", "methods": [{"method": "r²SCAN", "program": "dft", "how": "Plane-wave PAW DFT, on the host's r²SCAN lattice, with the supercell fixed and all atoms free. Forms were relaxed from many starts and joined by climbing-image elastic bands, in r²SCAN at 420 eV, in 64 sites with 2×2×2 k-points. The search then went on from its low forms and hops in 128 sites with one mean-value k-point. In all it took 42 relaxations and 13 bands in r²SCAN. r²SCAN's barrier is from single points on the deciding structures, at 520 eV with 2×2×2 k-points. Those runs were made earlier, and aren't among the times below.", "known_error": "It missed 10 loosely measured barriers of interstitials, most in nitrides, by 0.43 eV on average (at worst 1.15 too low).", "barrier_eV": 1.91}, {"method": "HSE06", "program": "dft", "how": "r²SCAN's value, plus the change from r²SCAN to HSE06 in self-consistent single points, in 64 sites at 520 eV with 2×2×2 k-points.", "known_error": "With its own structures it did about as well as r²SCAN on those.", "barrier_eV": 1.87}, {"method": "RPA+ on r²SCAN's orbitals", "program": "dft", "how": "r²SCAN's value, plus the change from r²SCAN to exact exchange with random-phase correlation and a local short-range correction, evaluated once on r²SCAN's orbitals. That is for the whole cell of 64 sites at 500 eV, without the cores' correlation, at the one k-point (½, ½, 0).", "known_error": "It wasn't checked on this sort of defect, and was no nearer than r²SCAN to other guests' measured barriers. Another k-point moved its change by up to 0.24 eV in a test with a small gap, and by 0.03 or less in four others.", "barrier_eV": 1.89, "each_run_with_its_scf": ["54.7 minutes on 32 vCPUs, with 30 GiB", "38.4 minutes on 32 vCPUs, with 30 GiB"]}, {"method": "RPA+ on HSE06's orbitals", "program": "dft", "how": "HSE06's value, plus the change from HSE06 to exact exchange with random-phase correlation and a local short-range correction, evaluated once on HSE06's orbitals. That is for the whole cell of 64 sites at 500 eV, without the cores' correlation, at the one k-point (½, ½, 0).", "known_error": "It wasn't checked on this sort of defect, and was no nearer than r²SCAN to other guests' measured barriers. Other k-points moved its change by up to 0.05 eV in five hops in Si and Ge.", "barrier_eV": 1.91, "each_run_with_its_scf": ["50.6 minutes on 32 vCPUs, with 38 GiB", "55.1 minutes on 32 vCPUs, with 38 GiB"]}, {"method": "CCSD(T) embedded in RPA+", "program": "dft", "how": "The value in RPA+ on HSE06's orbitals, plus the change when coupled cluster with singles, doubles and perturbative triples replaces it for 58 electrons on and around 1 O and 5 Zn, in the same cell and at the same k-point. It keeps about 8 to 11 virtual natural orbitals for each occupied one, with an MP2 correction for more. The rest of the crystal stays in RPA+.", "known_error": "It wasn't checked on this sort of defect, and was no nearer than r²SCAN to other guests' measured barriers. A larger region or more virtual orbitals moved it by up to 0.03 eV in five simple closed-shell hops.", "barrier_eV": 1.95, "each_run_with_its_scf_and_rpa": ["71.6 minutes on 60 vCPUs, with 51 GiB", "120.9 minutes on 60 vCPUs, with 51 GiB"]}], "warnings_in_those_runs": {"correlation_precision": "With these settings, the correlated method runs partly below double precision."}, "structures": {"about": "r²SCAN's places in the smaller cell, in Å, of the atoms near the change, at the minimum and then at the saddle, where like atoms are paired by nearness. The saddle needn't lie beside the minimum, so the arrows needn't show a single hop, and an atom's periodic image may be nearer to the guest than the place that is shown. A star marks CCSD(T)'s region.", "unit_cell_ang": [[6.114, 0.0, 0.0], [0.0, 6.114, 0.0], [0.0, 0.0, 6.114]], "supercell_ang": [[0.0, 0.0, 12.228], [12.228, 0.0, 0.0], [0.0, 12.228, 0.0]], "atoms": ["O* 0.00 0.00 0.00 → -1.56 -0.98 0.98", "Zn* -1.16 -1.16 -1.16 → -1.55 -1.29 -0.92", "Zn* -1.16 1.16 1.16 → -1.55 0.92 1.29", "Zn* 1.16 -1.16 1.16 → 1.45 -1.57 1.57", "Zn* 1.16 1.16 -1.16 → 1.52 1.53 -1.54", "Zn* -4.65 -1.55 1.55 → -4.12 -1.34 1.34", "Te -3.24 0.00 0.00 → -3.56 0.43 -0.43", "Te 0.00 0.00 3.24 → 0.12 0.01 3.20", "Te 0.00 -3.25 0.00 → 0.12 -3.20 -0.01", "Te -3.06 -3.06 3.06 → -2.97 -3.02 3.02", "Te 0.00 3.24 0.00 → -0.07 2.94 0.04", "Te 3.25 0.00 0.00 → 3.03 -0.02 0.02", "Te 0.00 0.00 -3.25 → -0.07 -0.04 -2.94"]}, "run_times": ["r²SCAN single point, in the DFT code, 2 runs (65 atoms): 37 to 38 s each on 16 vCPUs (AMD EPYC).", "HSE06 single point, in the DFT code, 2 runs (65 atoms): 275 to 276 s each on 16 vCPUs (AMD EPYC).", "RPA+ single point on r²SCAN's orbitals, in the DFT code, 2 runs (65 atoms): 2,307 to 3,283 s each on 32 vCPUs (AMD EPYC).", "RPA+ single point on HSE06's orbitals, in the DFT code, 2 runs (65 atoms): 3,041 to 3,309 s each on 32 vCPUs (AMD EPYC).", "CCSD(T) within RPA+ single point on HSE06's orbitals, in the DFT code, with no result, 2 runs (65 atoms): 5,330 to 8,442 s each on 32 vCPUs (AMD EPYC).", "CCSD(T) within RPA+ single point on HSE06's orbitals, in the DFT code, 2 runs (65 atoms): 4,299 to 7,256 s each on 60 vCPUs (AMD EPYC, Intel Xeon)."]}